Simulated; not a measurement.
{"series": "Wet etching by HF, with 3 further water molecules: SiR with three bridges to the cage Si₄(CH₂)₆", "what_changes": "the group R on the centre", "about": "These values are gathered from the members' own records, and the series may have further members that aren't given here. A pair of members is compared in the methods that have both. The methods disagree on it if two put it in opposite orders, each by more than any stated margin, and it's otherwise too close to tell if one is within that margin. Signs are counted likewise. A percentage is null where the mean size is within the margin. Agreement between methods doesn't show that they're right.", "quantities": [{"quantity": "the free-energy barrier at 25 °C, in kJ/mol, as the largest rise from the separate reactants, their complex or an intermediate", "methods_and_checks": ["Each cluster is a free molecule, whose name gives the bond that breaks after a dash, or as atoms 1 and 2 of its SMILES, and one step's rate isn't a film's etch rate. The functionals' values are def2-TZVPD single points by PySCF 2.15.1, in SMD water unless another continuum is named, on B3LYP-D4's structures, which a learned potential proposed, and with B3LYP-D4's vibrations. Any CCSD(T) is Psi4 1.11's DLPNO, with MP2's correction to the basis limit and ωB97M-V's solvation. The separate reactants are the cluster alone, and the etchant with its waters, each at 1 mol/L but for water, which is pure. Every method's barrier is along the path whose top is the lowest found by ωB97M-V, though it may start from a minimum beside that path, and every method's highest free energy is on that same path, which needn't be the lowest by the other methods. These calculations missed their check against measurements. ωB97M-V's barriers are 13 kJ/mol (17%) off on average for molecules in water, and order 49 of 53 clearly different pairs rightly, but its differences are about as far off as the measured ones are large. Against films' etch rates it's 27 kJ/mol (30%) off for Si, Ge and their compounds, and 44 (54%) too low for metals' oxides. It orders only 24 of 35 clear pairs of films rightly, and wrongly makes nitride faster than silica in dilute HF, and Ge slower than Si in H₂O₂."], "members": [{"member": "SiH–CH₂ at a corner of the cage Si₄(CH₂)₆, whose other corners bear H", "note": "Direct.", "ωB97M-V": 183.6, "PBE0-D3(BJ)": 194.1, "r²SCAN-D4": 184.3, "LC-ωPBE-D3(BJ)": 193.6, "ωB97M-V in C-PCM": 204.2}, {"member": "SiF–CH₂ at a corner of the cage Si₄(CH₂)₆, whose other corners bear H", "note": "Associative. Its record lists a doubt.", "ωB97M-V": 175.0, "PBE0-D3(BJ)": 174.4, "r²SCAN-D4": 160.9, "LC-ωPBE-D3(BJ)": 185.7, "ωB97M-V in C-PCM": 182.4}], "agreement": {"margin": 4.0, "all methods": {"on_each_member's_sign": {"agree": 2, "disagree": 0}, "on_each_pair's_order": {"agree": 1, "disagree": 0}}, "PBE0-D3(BJ) against ωB97M-V": {"on_each_member's_sign": {"agree": 2, "disagree": 0}, "on_each_pair's_order": {"agree": 1, "disagree": 0}, "mean_difference": 4.95, "mean_absolute_difference_as_percent_of_the_mean_size": 3.1, "mean_absolute_difference_in_changes_between_members_as_percent_of_their_mean_size": 129.1}, "r²SCAN-D4 against ωB97M-V": {"on_each_member's_sign": {"agree": 2, "disagree": 0}, "on_each_pair's_order": {"agree": 1, "disagree": 0}, "mean_difference": -6.7, "mean_absolute_difference_as_percent_of_the_mean_size": 4.1, "mean_absolute_difference_in_changes_between_members_as_percent_of_their_mean_size": 172.1}, "LC-ωPBE-D3(BJ) against ωB97M-V": {"on_each_member's_sign": {"agree": 2, "disagree": 0}, "on_each_pair's_order": {"agree": 1, "disagree": 0}, "mean_difference": 10.3, "mean_absolute_difference_as_percent_of_the_mean_size": 5.8, "mean_absolute_difference_in_changes_between_members_as_percent_of_their_mean_size": 8.1}, "ωB97M-V in C-PCM against ωB97M-V": {"on_each_member's_sign": {"agree": 2, "disagree": 0}, "on_each_pair's_order": {"agree": 1, "disagree": 0}, "mean_difference": 14.0, "mean_absolute_difference_as_percent_of_the_mean_size": 7.8, "mean_absolute_difference_in_changes_between_members_as_percent_of_their_mean_size": 153.5}}}, {"quantity": "the path's highest free energy above the separate reactants at 25 °C, in kJ/mol", "methods_and_checks": ["Each cluster is a free molecule, whose name gives the bond that breaks after a dash, or as atoms 1 and 2 of its SMILES, and one step's rate isn't a film's etch rate. The functionals' values are def2-TZVPD single points by PySCF 2.15.1, in SMD water unless another continuum is named, on B3LYP-D4's structures, which a learned potential proposed, and with B3LYP-D4's vibrations. Any CCSD(T) is Psi4 1.11's DLPNO, with MP2's correction to the basis limit and ωB97M-V's solvation. The separate reactants are the cluster alone, and the etchant with its waters, each at 1 mol/L but for water, which is pure. Every method's barrier is along the path whose top is the lowest found by ωB97M-V, though it may start from a minimum beside that path, and every method's highest free energy is on that same path, which needn't be the lowest by the other methods. These calculations missed their check against measurements. ωB97M-V's barriers are 13 kJ/mol (17%) off on average for molecules in water, and order 49 of 53 clearly different pairs rightly, but its differences are about as far off as the measured ones are large. Against films' etch rates it's 27 kJ/mol (30%) off for Si, Ge and their compounds, and 44 (54%) too low for metals' oxides. It orders only 24 of 35 clear pairs of films rightly, and wrongly makes nitride faster than silica in dilute HF, and Ge slower than Si in H₂O₂."], "members": [{"member": "SiH–CH₂ at a corner of the cage Si₄(CH₂)₆, whose other corners bear H", "ωB97M-V": 183.6, "PBE0-D3(BJ)": 194.1, "r²SCAN-D4": 184.3, "LC-ωPBE-D3(BJ)": 193.6, "ωB97M-V in C-PCM": 204.2}, {"member": "SiF–CH₂ at a corner of the cage Si₄(CH₂)₆, whose other corners bear H", "ωB97M-V": 175.0, "PBE0-D3(BJ)": 174.4, "r²SCAN-D4": 160.9, "LC-ωPBE-D3(BJ)": 185.7, "ωB97M-V in C-PCM": 182.4}], "agreement": {"margin": 4.0, "all methods": {"on_each_member's_sign": {"agree": 2, "disagree": 0}, "on_each_pair's_order": {"agree": 1, "disagree": 0}}, "PBE0-D3(BJ) against ωB97M-V": {"on_each_member's_sign": {"agree": 2, "disagree": 0}, "on_each_pair's_order": {"agree": 1, "disagree": 0}, "mean_difference": 4.95, "mean_absolute_difference_as_percent_of_the_mean_size": 3.1, "mean_absolute_difference_in_changes_between_members_as_percent_of_their_mean_size": 129.1}, "r²SCAN-D4 against ωB97M-V": {"on_each_member's_sign": {"agree": 2, "disagree": 0}, "on_each_pair's_order": {"agree": 1, "disagree": 0}, "mean_difference": -6.7, "mean_absolute_difference_as_percent_of_the_mean_size": 4.1, "mean_absolute_difference_in_changes_between_members_as_percent_of_their_mean_size": 172.1}, "LC-ωPBE-D3(BJ) against ωB97M-V": {"on_each_member's_sign": {"agree": 2, "disagree": 0}, "on_each_pair's_order": {"agree": 1, "disagree": 0}, "mean_difference": 10.3, "mean_absolute_difference_as_percent_of_the_mean_size": 5.8, "mean_absolute_difference_in_changes_between_members_as_percent_of_their_mean_size": 8.1}, "ωB97M-V in C-PCM against ωB97M-V": {"on_each_member's_sign": {"agree": 2, "disagree": 0}, "on_each_pair's_order": {"agree": 1, "disagree": 0}, "mean_difference": 14.0, "mean_absolute_difference_as_percent_of_the_mean_size": 7.8, "mean_absolute_difference_in_changes_between_members_as_percent_of_their_mean_size": 153.5}}}, {"quantity": "the free energy of the whole reaction with the neutral reagent, between separate molecules with no explicit water at 25 °C, in kJ/mol", "methods_and_checks": ["Each cluster is a free molecule, whose name gives the bond that breaks after a dash, or as atoms 1 and 2 of its SMILES, and one step's rate isn't a film's etch rate. The functionals' values are def2-TZVPD single points by PySCF 2.15.1, in SMD water unless another continuum is named, on B3LYP-D4's structures, which a learned potential proposed, and with B3LYP-D4's vibrations. Any CCSD(T) is Psi4 1.11's DLPNO, with MP2's correction to the basis limit and ωB97M-V's solvation. The separate reactants are the cluster alone, and the etchant with its waters, each at 1 mol/L but for water, which is pure.", "Against eight measured equilibria, ωB97M-V's net reactions are 28 kJ/mol (109%) too favourable for the four in which HF replaces a borate's OH, and 6 (47%) off on average for the rest.", "Against the NBS tables (Wagman et al., J. Phys. Chem. Ref. Data 11, Suppl. 2, 1982), ωB97M-V in SMD hydrates a lone HF 14 kJ/mol (43%) too weakly, and a water 4 kJ/mol (16%) too strongly, which by itself makes the side with HF too high."], "members": [{"member": "SiH–CH₂ at a corner of the cage Si₄(CH₂)₆, whose other corners bear H", "ωB97M-V": -97.1, "PBE0-D3(BJ)": -89.2, "r²SCAN-D4": -102.6, "LC-ωPBE-D3(BJ)": -88.6, "CCSD(T)": -93.7, "ωB97M-V in C-PCM": -96.9}, {"member": "SiF–CH₂ at a corner of the cage Si₄(CH₂)₆, whose other corners bear H", "ωB97M-V": -96.4, "PBE0-D3(BJ)": -88.4, "r²SCAN-D4": -104.1, "LC-ωPBE-D3(BJ)": -86.2, "CCSD(T)": -95.2, "ωB97M-V in C-PCM": -96.0}], "agreement": {"margin": 4.0, "all methods": {"on_each_member's_sign": {"agree": 2, "disagree": 0}, "on_each_pair's_order": {"agree": 0, "disagree": 0, "too_close_to_tell": 1}}, "PBE0-D3(BJ) against ωB97M-V": {"on_each_member's_sign": {"agree": 2, "disagree": 0}, "on_each_pair's_order": {"agree": 0, "disagree": 0, "too_close_to_tell": 1}, "mean_difference": 7.95, "mean_absolute_difference_as_percent_of_the_mean_size": 8.2, "mean_absolute_difference_in_changes_between_members_as_percent_of_their_mean_size": null}, "r²SCAN-D4 against ωB97M-V": {"on_each_member's_sign": {"agree": 2, "disagree": 0}, "on_each_pair's_order": {"agree": 0, "disagree": 0, "too_close_to_tell": 1}, "mean_difference": -6.6, "mean_absolute_difference_as_percent_of_the_mean_size": 6.8, "mean_absolute_difference_in_changes_between_members_as_percent_of_their_mean_size": null}, "LC-ωPBE-D3(BJ) against ωB97M-V": {"on_each_member's_sign": {"agree": 2, "disagree": 0}, "on_each_pair's_order": {"agree": 0, "disagree": 0, "too_close_to_tell": 1}, "mean_difference": 9.35, "mean_absolute_difference_as_percent_of_the_mean_size": 9.7, "mean_absolute_difference_in_changes_between_members_as_percent_of_their_mean_size": null}, "CCSD(T) against ωB97M-V": {"on_each_member's_sign": {"agree": 2, "disagree": 0}, "on_each_pair's_order": {"agree": 0, "disagree": 0, "too_close_to_tell": 1}, "mean_difference": 2.3, "mean_absolute_difference_as_percent_of_the_mean_size": 2.4, "mean_absolute_difference_in_changes_between_members_as_percent_of_their_mean_size": null}, "ωB97M-V in C-PCM against ωB97M-V": {"on_each_member's_sign": {"agree": 2, "disagree": 0}, "on_each_pair's_order": {"agree": 0, "disagree": 0, "too_close_to_tell": 1}, "mean_difference": 0.3, "mean_absolute_difference_as_percent_of_the_mean_size": 0.3, "mean_absolute_difference_in_changes_between_members_as_percent_of_their_mean_size": null}}}]}